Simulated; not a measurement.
{"conductor": "Cu (fcc)", "boundary": "Σ5 (210)[001] symmetric tilt boundary", "disorientation_deg": 36.9, "guest": "F", "series": ["The resistance that guests add to the Σ5 (210)[001] symmetric tilt boundary of Cu (fcc)", "The resistance that F adds to conductors' grain boundaries"], "method": "Landauer transmission at zero bias between two semi-infinite perfect crystals, from plane-wave PAW DFT in our DFT code, in r²SCAN, PBEsol and LAK (the meta-GGA of Lebeda, Aschebrock and Kümmel), all on one structure. The junction's potential comes from a slab of 61 atoms, with about 15 Å or more of each crystal, k-points that span 38 Å or more, a Gaussian smearing of 0.1 eV and no search for lower electronic states. The program then solved that slab again with Fermi–Dirac occupations at 300 K, on k-points that it chose for an error of 1% in the resistance (480 inequivalent ones in r²SCAN, where the table of runs counts the first run's). Each crystal's potential comes from a bulk run of its own. The plane waves fade out smoothly around 570 eV in r²SCAN, 510 eV in PBEsol and 570 eV in LAK. The conductance per area, G, is averaged over the electrons' energies at 300 K, with the atoms at rest, and is summed over 533 inequivalent k-points in r²SCAN, which the program refined. With G₁ and G₂ the perfect crystals' ballistic conductances, the specific resistance is 1/G − (1/G₁ + 1/G₂)/2, a formula that takes the arriving electrons' directions to be randomised. 1 fΩ m² is 10⁻¹⁵ Ω m². Those sizes and methods are of the cell with 7.0 guests per nm². The clean boundary has the same cutoffs, in its own repeat.", "structure_found_by": "The clean boundary is flat, ordered and at 0 K. 1,082 trials on interatomic potentials, ranked by the learned potential PET-MAD, proposed its forms. r²SCAN relaxed the best in a periodic bicrystal, whose boundaries are about 12 Å apart, and this is the lowest that ended soundly, or the simplest that ties with it. It was then set between two perfect crystals at r²SCAN's lattice, which were held at the offset of that bicrystal's grains, and r²SCAN relaxed the 19 Å between them again, in a slab with about 7 Å or more of each. At 1.17 guests per nm², a learned potential proposed the guest's sites, r²SCAN relaxed 7 of them, and the lowest sound one was taken. Each denser cell starts from that site in a smaller repeat, with no new search, so it needn't be the lowest form at its coverage, and whether it would form wasn't calculated. Every cell was relaxed as a bicrystal with guests at one of its two boundaries, whose grains could part and slide, and then between perfect crystals as the clean one was. The guests are an ordered array, and not a random one. The dilute guest had no moment over 0.1 μB, so no cell has spin.", "tests": "On 15 ordered grain boundaries in 11 conductors, 25 Å of each crystal in the slab changed the resistance by at most 0.5%. Relaxing a region about 10 Å thicker around each of those boundaries changed its resistance by at most 2%. As a second code, SIESTA with TBtrans repeated 200 of our smaller ordered boundaries in PBEsol, on the same structures and by the same formula. Of those, 95 had a guest, and 183 were drawn at random. It gave no result on 2 more. Our DFT code's whole resistance differed from SIESTA's by a median 1.3%, and by at most 20%. In seven null tests, in which the guest was the host's own atom in a shaken supercell, the resistance came within 1.5% of the clean boundary's, and our margin for a real change is twice that. Without the refined run, what the guests add in the main method moved by a median 0.2% of the clean boundary's resistance, and by at most 3%, in 51 cells of 19 cases. A null test at copper's coherent twin was then 3.6% off, so without that run the margin is 7% at a boundary that reflects under a tenth.", "lab_check": "We found no usable measurement of what a known amount of an impurity adds to a boundary's resistance. On elemental metals' clean boundaries this method missed its lab check, as in earlier studies, since real polycrystals resisted up to several times as much.", "the_dilute_site": {"about": "In r²SCAN, PBEsol and RPBE, on r²SCAN's structures, scaled to each method's lattice, at a fixed length and at 0 K. A negative energy favours the boundary over the guest's lowest site in the bulk. In 20 tests, twice the area moved such an energy by about 0.04 eV on average (3 to 6% of the mean size), and by 0.2 eV at most. The lab check above isn't of these energies.", "sort": "in place of Cu", "distance_from_the_boundary's_plane_A": 0.83, "segregation_energy_eV": {"r²SCAN": -1.12, "PBEsol": -1.06, "RPBE": -0.97}}, "by_coverage": [{"guests_per_nm2": 1.17, "guests'_spacing_along_their_rows_and_between_those_A": [8.8, 9.8], "doubts": ["Some of these results are doubtful; see the notes after them."], "results": {"r²SCAN": {"specific_resistance_fOhm_m2": 0.255, "conductance_per_fOhm_m2": 0.8939, "perfect_crystal's_ballistic_conductance_per_fOhm_m2": 1.16, "percent_of_channels_reflected": 22.8, "program's_estimate_of_the_k_sum's_error_in_the_conductance_percent": 0.6}, "PBEsol": {"specific_resistance_fOhm_m2": 0.249, "conductance_per_fOhm_m2": 0.9, "perfect_crystal's_ballistic_conductance_per_fOhm_m2": 1.16, "percent_of_channels_reflected": 22.4, "program's_estimate_of_the_k_sum's_error_in_the_conductance_percent": 0.6}, "LAK": {"specific_resistance_fOhm_m2": 0.26, "conductance_per_fOhm_m2": 0.888, "perfect_crystal's_ballistic_conductance_per_fOhm_m2": 1.15, "percent_of_channels_reflected": 23.1, "program's_estimate_of_the_k_sum's_error_in_the_conductance_percent": 0.6}}, "clean_boundary's_specific_resistance_fOhm_m2": {"r²SCAN": 0.142, "PBEsol": 0.14, "LAK": 0.146}, "added_resistance_fOhm_m2": {"r²SCAN": 0.113, "PBEsol": 0.109, "LAK": 0.114}, "added_as_percent_of_the_clean": {"r²SCAN": 80, "PBEsol": 78, "LAK": 78}, "agreement": "All 3 methods with a value have it raise the resistance, by 78% to 80%.", "in_r²SCAN": {"guest's_neighbours_within_1.25_times_its_shortest_bonds_A": {"Cu": [1.98, 2.19, 2.2, 2.22, 2.53]}, "widening_over_the_clean_boundary_A": -0.02, "grains'_slide_from_the_start_A": 0.04, "largest_change_in_a_distance_under_3.5_A_from_the_start_A": 0.03, "guest's_Bader_charge_e": -0.77}, "notes_on_the_results": {"doubts": ["In PBEsol and LAK this cell or the clean one lacks the second, refined self-consistent run, so their difference is less sure."]}}, {"guests_per_nm2": 3.5, "guests'_spacing_along_their_rows_and_between_those_A": [4.4, 6.5], "results": {"r²SCAN": {"specific_resistance_fOhm_m2": 0.565, "conductance_per_fOhm_m2": 0.6998, "perfect_crystal's_ballistic_conductance_per_fOhm_m2": 1.16, "percent_of_channels_reflected": 39.5, "program's_estimate_of_the_k_sum's_error_in_the_conductance_percent": 0.4}, "PBEsol": {"specific_resistance_fOhm_m2": 0.552, "conductance_per_fOhm_m2": 0.7075, "perfect_crystal's_ballistic_conductance_per_fOhm_m2": 1.16, "percent_of_channels_reflected": 39.0, "program's_estimate_of_the_k_sum's_error_in_the_conductance_percent": 0.5}, "LAK": {"specific_resistance_fOhm_m2": 0.574, "conductance_per_fOhm_m2": 0.6941, "perfect_crystal's_ballistic_conductance_per_fOhm_m2": 1.15, "percent_of_channels_reflected": 39.9, "program's_estimate_of_the_k_sum's_error_in_the_conductance_percent": 0.4}}, "clean_boundary's_specific_resistance_fOhm_m2": {"r²SCAN": 0.142, "PBEsol": 0.14, "LAK": 0.146}, "added_resistance_fOhm_m2": {"r²SCAN": 0.423, "PBEsol": 0.412, "LAK": 0.428}, "added_as_percent_of_the_clean": {"r²SCAN": 298, "PBEsol": 295, "LAK": 293}, "agreement": "All 3 methods with a value have it raise the resistance, by 293% to 298%.", "in_r²SCAN": {"guest's_neighbours_within_1.25_times_its_shortest_bonds_A": {"Cu": [2.0, 2.1, 2.13, 2.51]}, "widening_over_the_clean_boundary_A": -0.04, "grains'_slide_from_the_start_A": 0.19, "largest_change_in_a_distance_under_3.5_A_from_the_start_A": 0.32, "guest's_Bader_charge_e": -0.77}}, {"guests_per_nm2": 7.0, "guests'_spacing_along_their_rows_and_between_those_A": [3.6, 4.0], "doubts": ["Some of these results are doubtful; see the notes after them."], "results": {"r²SCAN": {"specific_resistance_fOhm_m2": 1.42, "conductance_per_fOhm_m2": 0.4373, "perfect_crystal's_ballistic_conductance_per_fOhm_m2": 1.16, "percent_of_channels_reflected": 62.2, "program's_estimate_of_the_k_sum's_error_in_the_conductance_percent": 0.5}, "PBEsol": {"specific_resistance_fOhm_m2": 1.34, "conductance_per_fOhm_m2": 0.4545, "perfect_crystal's_ballistic_conductance_per_fOhm_m2": 1.16, "percent_of_channels_reflected": 60.9, "program's_estimate_of_the_k_sum's_error_in_the_conductance_percent": 0.5}, "LAK": {"specific_resistance_fOhm_m2": 1.47, "conductance_per_fOhm_m2": 0.4284, "perfect_crystal's_ballistic_conductance_per_fOhm_m2": 1.16, "percent_of_channels_reflected": 62.9, "program's_estimate_of_the_k_sum's_error_in_the_conductance_percent": 0.5}}, "clean_boundary's_specific_resistance_fOhm_m2": {"r²SCAN": 0.142, "PBEsol": 0.14, "LAK": 0.146}, "added_resistance_fOhm_m2": {"r²SCAN": 1.28, "PBEsol": 1.2, "LAK": 1.32}, "added_as_percent_of_the_clean": {"r²SCAN": 902, "PBEsol": 859, "LAK": 906}, "agreement": "All 3 methods with a value have it raise the resistance, by 859% to 906%.", "in_r²SCAN": {"guest's_neighbours_within_1.25_times_its_shortest_bonds_A": {"Cu": [2.11, 2.12, 2.13, 2.14]}, "widening_over_the_clean_boundary_A": -0.14, "grains'_slide_from_the_start_A": 0.82, "largest_change_in_a_distance_under_3.5_A_from_the_start_A": 1.14, "guest's_Bader_charge_e": -0.77}, "notes_on_the_results": {"doubts": ["From its start at the searched site the grains slid by 0.8 Å, and neighbours' distances changed by up to 1.1 Å. So the boundary has changed its form, and the added resistance includes that."]}}], "the_boundary": {"about": "In r²SCAN, for the clean boundary in the periodic bicrystal. A bond joins atoms within 3.05 Å. An atom is disturbed if its neighbours lie, as a root mean square, over a tenth of the shortest bond from their places in either grain.", "lattice_constants_A": [3.576, 3.576, 3.576], "energy_J_m2": 0.999, "excess_volume_A3_per_A2": 0.35, "repeat's_area_A2": 14.3, "the_boundary's_plane_is": "a mirror", "disturbed_atoms_per_nm2": 35.0, "net_bonds_missing_per_nm2": 21.0, "shortest_distances_A": {"bicrystal": {"Cu–Cu": 2.27}, "bulk": {"Cu–Cu": 2.53}}}, "structure_at_7.0_guests_per_nm2": {"guest's_place_among_the_atoms_between_counted_from_0": 10, "repeat_in_the_plane_A": [[3.5757, 0.0, 0.0], [-1.7878, 3.9977, 0.0]], "lower_crystal": {"fills_the_heights_below_A": 2.953, "vectors_A": [[-3.5757, 0.0, 0.0], [-1.7878, -3.9977, 0.0], [-1.7878, -1.5991, 0.7995]], "atoms_A": [["Cu", 0.918, 3.202, 6.551]]}, "atoms_between_A": [["Cu", 0.921, 1.604, 3.346], ["Cu", 2.707, 0.008, 4.144], ["Cu", -0.866, 2.403, 4.94], ["Cu", 0.918, 0.8, 5.745], ["Cu", 0.922, 3.198, 6.527], ["Cu", 2.71, 1.604, 7.338], ["Cu", 0.929, 0.006, 8.149], ["Cu", 0.935, 2.413, 8.927], ["Cu", 2.694, 0.773, 9.708], ["Cu", -0.895, 3.249, 10.524], ["F", 0.038, 1.586, 11.457], ["Cu", 0.907, 3.252, 12.424], ["Cu", 0.894, 0.772, 13.233], ["Cu", -0.921, 2.411, 14.019], ["Cu", 2.66, 0.003, 14.794], ["Cu", 0.879, 1.598, 15.604], ["Cu", -0.909, 3.192, 16.422], ["Cu", 2.669, 0.787, 17.2], ["Cu", 0.878, 2.39, 18.003], ["Cu", -0.909, 3.993, 18.808], ["Cu", 2.666, 1.592, 19.598], ["Cu", 0.879, 3.192, 20.394], ["Cu", 0.878, 0.791, 21.201]], "upper_crystal": {"fills_the_heights_above_A": 21.59, "vectors_A": [[3.5757, 0.0, 0.0], [1.7878, 3.9977, 0.0], [1.7878, 1.5991, 0.7995]], "atoms_A": [["Cu", 0.879, 2.389, 17.993]]}}, "run_times": ["r²SCAN relaxation between two leads, in our DFT code, 2 runs (41 atoms): 29 to 164 s each on 16 vCPUs (AMD EPYC).", "r²SCAN relaxation of a bicrystal and its third vector, in our DFT code, 2 runs (180 atoms): 13 to 18 s each on one H200.", "r²SCAN relaxation between two leads, in our DFT code, 2 runs (82 to 246 atoms): 15 to 46 s each on one H200.", "r²SCAN transmission in our DFT code, 4 runs (61 to 366 atoms): 122 to 5,052 s each on one H200.", "transmission in our DFT code, with no result as it passed its time limit: 7,204 s on one H200.", "PBEsol transmission in our DFT code, in which at least one calculation stopped for want of memory: 287 s on 32 vCPUs (AMD EPYC).", "PBEsol transmission in our DFT code (366 atoms): 445 s on one H100.", "transmission in our DFT code, with no result as it passed its time limit: 7,204 s on one H100.", "LAK transmission in our DFT code, in which at least one calculation stopped for want of memory: 264 s on 32 vCPUs (AMD EPYC).", "LAK transmission in our DFT code, 3 runs (61 to 366 atoms): 137 to 462 s each on one H200.", "PBEsol transmission in our DFT code (61 atoms): 2,363 s on 32 vCPUs (AMD EPYC).", "LAK transmission in our DFT code (61 atoms): 4,638 s on 32 vCPUs (AMD EPYC).", "r²SCAN relaxation of a bicrystal and its third vector, in our DFT code, 4 runs (30 to 60 atoms): 17 to 187 s each on 16 vCPUs (AMD EPYC).", "PBEsol transmission in our DFT code, 2 runs (61 to 122 atoms): 113 to 247 s each on one H200."]}